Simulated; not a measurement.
{"formula": "MnCu2Zn8", "space_group": "P-1", "property": "Bader charges", "method": {"name": "r²SCAN, with Bader's analysis of the density", "program": "our DFT code", "known_error": "In our tests on over 100 crystals, our DFT code's and VASP's mean charges of an element differed by 0.01 e in the median, and by about 0.3 e at most, in perchlorates, where our DFT code's match a calculation with all the electrons."}, "notes": ["Sites are numbered by element in the order of the structure's list, and are given only where an element's atoms differ by 0.05 e or more.", "A Bader charge is not an oxidation state: in a salt it's usually smaller, and in an alloy it also counts how the atoms share the space.", "Our own script averages the atoms' charges, and gives any maximum of the density on a bond between two like atoms of a non-metal or metalloid to those atoms.", "Electrons between the atoms, as in an electride, count as an atom's unless the density has a maximum there.", "The remaining notes are on the crystal's structure and ground state.", "r²SCAN can give a metal moments that are too large, or that the real one lacks, and can choose the wrong order."], "caution": "The crystal's structure or ground state is in some doubt; see the notes after the results.", "values": {"mean_charges_e": {"Mn": 0.43, "Cu": -0.23, "Zn": 0.0}, "charges_of_unlike_sites_e": {"Zn1": -0.03, "Zn2": 0.02, "Zn3": 0.04, "Zn4": -0.02}, "mean_basin_volumes_Å3": {"Mn": 12.6, "Cu": 13.5, "Zn": 13.5}}, "structure": {"cell": {"a": 4.55, "b": 4.671, "c": 7.068, "alpha": 96.09, "beta": 91.59, "gamma": 98.18}, "sites": [["Mn", "1a", 0, 0, 0], ["Cu", "2i", 0.3725, 0.1744, 0.7257], ["Zn", "2i", 0.0845, 0.5505, 0.1841], ["Zn", "2i", 0.1762, 0.0886, 0.3647], ["Zn", "2i", 0.2803, 0.6381, 0.5484], ["Zn", "2i", 0.4565, 0.7241, 0.9104]], "relaxed_in": "r²SCAN", "starting_structure": "a calculated one from the Alexandria database"}, "ground_state": {"method": "r²SCAN", "program": "our DFT code", "energy_above_hull_meV_per_atom": 61, "magnetic_order": "antiferromagnetic"}, "notes_on_the_results": {"notes": ["The remaining notes are on the crystal's structure and ground state.", "A non-collinear magnetic order, of which none was calculated, is likely to be lower."]}, "run_times": {"this_property": ["Our DFT code, r²SCAN single point with Bader charges (22 atoms, 297 k-points, spin-polarised): 2.1 min on 16 vCPUs (AMD EPYC)."]}}